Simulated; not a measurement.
{"step": "Al(C2H5)(EtCp)* → Al(EtCp)* + C2H5*", "abbreviations": {"EtCp": "ethylcyclopentadienyl, C7H9"}, "face": "RuAl(100)", "about": "Part of a network of reactions for the thermal atomic layer deposition of RuAl on itself. The slab was cut from the crystal at rev-vdW-DF2's lattice (a = 2.993 Å), and is 8.8 Å thick, with its lowest 57% of atoms held and Al outermost. In rev-vdW-DF2 it had the lowest surface energy of 8 endings of 5 low-index faces that aren't polar, each in its smallest cell, at chemical potentials midway between those of the film's equilibria with its two neighbouring solids. In rev-vdW-DF2's tests of this slab with Cl, CO and an adatom, a finer k-mesh than the energies' moved an energy of adsorption by up to 0.02 eV (0.9%), a wider cell (where the site was the same) by 0.02 eV (0.9%), and more held layers by 0.02 eV (1.2%), where the percentages are of those energies' mean size.", "method": "Plane-wave PAW DFT in our DFT code. rev-vdW-DF2 made the structures and vibrations, from starts that learned potentials proposed, and r²SCAN+rVV10, optB88-vdW and RPBE are single points on those structures. optB88-vdW is close kin to rev-vdW-DF2, so their agreement shows little, and RPBE has no dispersion, so it binds large fragments too weakly. A star marks what is adsorbed. Each fragment is alone in its cell on a clean face, where a film that grows is crowded and rough. Energies are electronic, with no zero-point energy unless they say so. The slab is Al72Ru54, with its lowest 72 atoms held, in a cell of 1.61 nm² by 27.5 Å, with a dipole correction. Its k-mesh is 2×2 shifted for structures and 3×3 for energies, which are extrapolated from a Gaussian smearing of 0.2 eV. Each energy had a search for lower electronic states. rev-vdW-DF2's also tested for a magnet, and the other methods have spin only where it found one. Wavenumbers are with the slab held still, so by the reduced mass the stretch of a bond to one of its atoms is too low, by up to about half where that atom is much the lighter. Reactants and products are each at their lowest found, and apart, from runs that aren't among those timed here. Atoms count as bonded within 1.22 times the sum of their covalent radii plus 0.1 Å, and hollows of different stacking aren't told apart.", "search": "The learned potential PET-MAD began 18 scans and 40 guesses with the bonds half made, and refined the lowest, which it also tried at 24 other places. Another learned potential climbed from 32 copies of the lowest tops. DFT tried 4 of the lowest paths, and a lower one may exist. Moves between sites and conformers are taken to be faster than the step. One calculator jumped between all these structures, which is the likely cause of any warning on its trajectory's energy.", "known_errors": ["Against 15 barriers of small molecules on Ru, Rh, Ir and NiAl, derived from measurements (three are those of functionals that match molecular beams, one of them RPBE), the mean absolute error was 0.41 eV (46% of the mean size) in rev-vdW-DF2, 0.50 (55%) in r²SCAN+rVV10, 0.35 (39%) in optB88-vdW and 0.16 (18%) in RPBE. On average rev-vdW-DF2 put the 7 from the gas 0.56 eV (77%) too low, the 5 splittings on the surface 0.29 eV (31%) too low and the 3 recombinations 0.28 eV (22%) too high. In rev-vdW-DF2, 29 differences between them of over 0.2 eV (0.87 on average) were 58% off, and 86% had the right sign. So rev-vdW-DF2 missed our pass mark (0.2 eV and 25%, with differences under 50% off and 85% right in sign). RPBE met it. Trends between faces are barely tested. No measured case had a halogen, a precursor or a large ligand, or was on Mo or a silicide.", "In all 26 whole reactions that were checked against tabulated enthalpies (of metal halides, carbonyls and RuO₄), all four methods put the way from the gaseous precursor to the film too far uphill, by a mean 1.6 to 1.9 eV a molecule (47% to 57% of the mean size). Their spread doesn't show this error, and how it's shared among the steps is unknown.", "A random 162 steps were searched again on PET-MAD alone, about three times as hard and from another seed. In rev-vdW-DF2 its top was over 0.1 eV lower (about 14% of a typical barrier) in 24, and that much higher in 11. Only 10 of the lower ones were converged saddles that lead to the products, and those were at most 0.5 eV lower.", "As a test of the program alone, VASP made r²SCAN+rVV10 single points on the same structures for 1099 steps of smaller fragments without spin. Its barriers differed from our DFT code's by a mean 0.004 eV (0.6% of their mean size), and by at most 0.03."], "outcome": "The top is a saddle that was converged on DFT's forces, with a negative curvature along its mode. DFT relaxations from its two sides gave the structures before and after it. Those could stop at 0.05 eV/Å, so either may be a shelf and no true minimum.", "top_above_the_reactants_eV": {"rev-vdW-DF2": 0.64, "r²SCAN+rVV10": 0.78, "optB88-vdW": 0.6, "RPBE": 0.24, "range": "0.54 eV, 96% of their mean size (0.18 eV without RPBE)"}, "reaction_energy_eV": {"rev-vdW-DF2": 0.39, "r²SCAN+rVV10": 0.4, "optB88-vdW": 0.33, "RPBE": -0.01, "range": "0.41 eV, 145% of their mean size (0.07 eV without RPBE)", "signs": "too near zero to tell"}, "rates": {"about": "By transition-state theory, at kT/h over the highest in free energy of the top and the two sides, with no tunnelling, diffusion or count of equivalent paths. Where two fragments meet, a constant is per site, and is to be multiplied by both coverages. The adsorbate's atoms vibrate harmonically on a rigid slab, with imaginary modes and those under 50 cm⁻¹ raised to that, which understates the entropy of what is loosely bound.", "°C": [200, 300, 400], "forward": {"rev-vdW-DF2_zero_point_change_to_the_top_eV": 0.01, "rev-vdW-DF2_prefactor_over_the_top_at_300_°C_per_s": "9.0e+13", "log10_rate_constant_per_s": {"rev-vdW-DF2": [6.9, 8.2, 9.1], "r²SCAN+rVV10": [5.5, 7.0, 8.1], "optB88-vdW": [7.4, 8.6, 9.5], "RPBE": [11.2, 11.7, 12.1], "range": [5.7, 4.7, 4.0], "range_without_RPBE": [1.9, 1.6, 1.4]}}, "backward": {"rev-vdW-DF2_zero_point_change_to_the_top_eV": -0.04, "rev-vdW-DF2_prefactor_over_the_top_at_300_°C_per_s": "6.4e+12", "log10_rate_constant_per_s": {"rev-vdW-DF2": [10.5, 11.0, 11.3], "r²SCAN+rVV10": [9.1, 9.8, 10.3], "optB88-vdW": [10.3, 10.8, 11.1], "RPBE": [10.4, 10.9, 11.2], "range": [1.4, 1.2, 1.0], "range_without_RPBE": [1.4, 1.2, 1.0]}}}, "in_rev-vdW-DF2": {"apart": {"Al(C2H5)(EtCp)*": "Al to 4 Al and 1 Ru; C to 1 Al (×3)", "Al(EtCp)*": "Al to 4 Al and 1 Ru", "C2H5*": "C to 1 Al"}, "along_the_path": {"before": {"eV_against_the_top_on_the_structures_mesh": -0.16, "parting_Al1–C2_Å": 2.1, "bonded": "Al to 4 Al and 1 Ru; C to 1 Al"}, "top": {"eV_against_the_top_on_the_structures_mesh": 0.0, "parting_Al1–C2_Å": 2.38, "bonded": "Al to 2 Al; C to 1 Al"}, "after": {"eV_against_the_top_on_the_structures_mesh": -0.37, "parting_Al1–C2_Å": 3.71, "bonded": "Al to 1 Al; C to 1 Al"}}, "at_the_top": {"bonds_to_the_slab_Å": {"Al1–Al(s)": [2.54, 3.01], "C2–Al(s)": [2.17]}, "own_bonds_Å": {"Al1–C2": 2.38, "C2–C5": 1.54, "C9–C13": 1.53, "C13–C16": 1.5, "C16–C17": 1.41, "Al1–C19": 2.48, "C17–C19": 1.41, "Al1–C21": 2.19, "C19–C21": 1.43, "Al1–C23": 2.25, "C16–C23": 1.43, "C21–C23": 1.44}, "bader_charge_e": -0.87, "bader_charges_e": {"Al1": 0.81, "C2": -0.77, "C5": 0.01, "C9": 0.02, "C13": 0.07, "C16": -0.08, "C17": -0.09, "C19": -0.17, "C21": -0.33, "C23": -0.3}, "work_function_eV": {"clean": 3.39, "with_it": 3.28}, "largest_move_of_a_slab_atom_Å": 0.25, "wavenumbers_cm-1": "73i 31 39 53 56 68 74 99 115 144 165 177 216 232 233 239 334 348 394 418 442 563 591 653 747 766 775 800 841 845 856 898 924 965 971 1006 1032 1041 1051 1054 1135 1168 1202 1217 1253 1305 1342 1347 1355 1364 1378 1405 1417 1432 1434 1442 1452 1480 2827 2871 2904 2920 2925 2928 2955 2958 2992 3002 3094 3109 3114 3128", "structure_Å": "Al1 0.00 0.00 2.36; C2 2.17 -0.99 2.40; H3 1.54 -1.51 3.15; H4 2.87 -1.82 2.16; C5 2.97 0.13 3.07; H6 3.31 -0.12 4.09; H7 3.89 0.35 2.48; H8 2.41 1.09 3.12; C9 0.14 3.19 4.24; H10 0.20 4.23 4.59; H11 1.06 2.67 4.57; H12 0.13 3.19 3.14; C13 -1.11 2.49 4.79; H14 -1.09 2.53 5.90; H15 -2.01 3.06 4.48; C16 -1.28 1.07 4.35; C17 -2.34 0.56 3.59; H18 -3.17 1.15 3.19; C19 -2.13 -0.82 3.34; H20 -2.79 -1.49 2.80; C21 -0.90 -1.19 3.96; H22 -0.51 -2.20 4.05; C23 -0.36 -0.01 4.58; H24 0.54 0.03 5.19; Al(s) -0.19 1.19 0.13; Al(s) 1.93 -0.93 0.25"}}, "notes": ["Whatever has over nine atoms other than H is in a wider cell than the rest. Each energy is taken against its own cell's clean slab."], "run_times": ["a search for a fragment's poses with the learned potential PET-MAD (150 atoms): 1,124 s on 16 vCPUs (AMD EPYC).", "a search for a step's saddles with the learned potential PET-MAD (150 atoms): 2,982 s on 16 vCPUs (Intel Xeon).", "rev-vdW-DF2 search for a saddle and its ends in our DFT code, with the learned potential PET-MAD choosing the steps, 2 runs (150 atoms): 1,556 to 1,605 s each on 16 vCPUs (AMD EPYC, Intel Xeon).", "rev-vdW-DF2 relaxation of a slab in our DFT code (126 atoms): 84 s on 16 vCPUs (AMD EPYC).", "rev-vdW-DF2 single point on a slab in our DFT code, with a search for lower electronic states, 3 runs (126 to 150 atoms): 52 to 442 s each on 16 vCPUs (AMD EPYC, Intel Xeon).", "r²SCAN+rVV10 single point on a slab in our DFT code, with a search for lower electronic states, 2 runs (126 to 150 atoms): 325 to 819 s each on 16 vCPUs (AMD EPYC, Intel Xeon).", "optB88-vdW single point on a slab in our DFT code, with a search for lower electronic states, 2 runs (126 to 150 atoms): 77 to 91 s each on 16 vCPUs (AMD EPYC).", "RPBE single point on a slab in our DFT code, with a search for lower electronic states, 2 runs (126 to 150 atoms): 63 to 197 s each on 16 vCPUs (AMD EPYC, Intel Xeon).", "searches for saddles and their ends with a learned potential, and not DFT (150 atoms): 21 s on one shared H100.", "rev-vdW-DF2 force constants of an adsorbate by finite differences in our DFT code, 4 runs (150 atoms): 869 to 1,291 s each on 16 vCPUs (AMD EPYC)."]}